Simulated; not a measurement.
{"formula": "Sr3Cr(BO3)3", "space_group": "R-3", "property": "phonon spectrum", "method": {"name": "harmonic phonons by finite displacements in r²SCAN+U", "program": "The DFT code for the forces and phonopy 4.13 for the interpolation, with our own scripts for the force constants and sums", "known_error": "In our tests of r²SCAN on magnetic insulators, mostly with a U, the highest optical frequency at Γ, without any longitudinal shift, was typically 1% from the measured one and at worst 35% (17 crystals), and the entropy, which lacks the spins' part, up to 22% too low (4)."}, "notes": ["The force constants are from frozen waves at 4 distinct wavevectors, on a superlattice that is at least 15 Å across.", "The LO–TO splitting is from Born charges and ε∞ found by perturbation theory with PBEsol+U, on the crystal as relaxed in PBEsol+U, with a U of 2.8 eV on Cr, so the longitudinal modes and the highest frequency are less sure than the rest.", "The optical frequencies at Γ are without the shift of the longitudinal modes.", "The sums over the modes are given whether or not the crystal survives to each temperature, and leave out anharmonicity, thermal expansion and the spins' part.", "An instability between the calculated wavevectors could be missed, as could a weak one to a uniform strain.", "The Debye temperature is that of a Debye spectrum with the same mean frequency, and can lie far from the usual one, which rests on the sound waves.", "The dispersion's lines are in the reciprocal axes of the conventional cell, and run from Γ up to the wave that doubles the primitive cell. A point with * is interpolated, which is least sure for the lowest branches, and can make a real mode imaginary. At ζ = 0 the longitudinal modes have their shift for that direction. Only the lowest and the highest modes are listed, and … stands for the rest.", "Wavevectors q are in the reciprocal axes of the conventional cell. After ≡ comes the shortest equivalent one.", "The remaining notes are on the crystal's structure and ground state.", "In our tests on oxides, the gap in r²SCAN with a U missed measured ones by 0.5 eV on average, and was about as often too wide as too narrow.", "r²SCAN+U can choose the wrong magnetic order, or give one to a crystal that really has none."], "caution": "The crystal's structure or ground state is in some doubt; see the notes after the results.", "values": {"has_imaginary_modes": false, "highest_frequency_cm-1": 1351, "optical_frequencies_at_gamma_cm-1": [104, 110, 112, 112, 114, 114, 125, 138, 138, 138, 138, 152, 158, 167, 171, 173, 173, 173, 173, 197, 197, 198, 212, 212, 217, 232, 232, 238, 238, 251, 254, 254, 256, 256, 259, 259, 275, 275, 293, 296, 296, 311, 314, 314, 322, 322, 349, 358, 358, 358, 365, 380, 380, 397, 419, 419, 452, 573, 573, 578, 578, 586, 588, 617, 619, 620, 620, 635, 635, 744, 744, 747, 756, 756, 760, 930, 934, 934, 935, 935, 940, 1189, 1202, 1202, 1212, 1212, 1279, 1279, 1279, 1279, 1293, 1297, 1312], "highest_longitudinal_frequency_at_gamma_cm-1": 1333, "frequencies_at_zone_boundary_cm-1": {"q = (1/2, 0, 1/2)": [69, 79, 85, 88, 103, 111, 112, 122, 123, 128, 130, 132, 139, 147, 148, 151, 156, 161, 169, 173, 183, 186, 191, 194, 199, 215, 218, 222, 223, 227, 228, 233, 240, 245, 247, 257, 266, 269, 274, 275, 284, 287, 288, 303, 305, 311, 313, 326, 335, 355, 358, 360, 369, 381, 388, 388, 413, 421, 426, 451, 572, 573, 577, 578, 587, 592, 612, 619, 625, 630, 632, 634, 742, 746, 752, 758, 760, 762, 929, 931, 934, 935, 938, 940, 1204, 1205, 1208, 1209, 1252, 1253, 1265, 1285, 1287, 1302, 1318, 1346], "q = (0, 1/2, 1) ≡ (1/2, 1/2, 0)": [79, 87, 88, 92, 106, 108, 112, 114, 116, 123, 130, 134, 141, 141, 150, 151, 155, 159, 168, 173, 183, 188, 191, 198, 201, 204, 208, 213, 225, 228, 231, 243, 252, 252, 256, 256, 258, 272, 278, 279, 282, 287, 295, 298, 298, 311, 315, 334, 340, 348, 360, 361, 366, 377, 377, 384, 395, 419, 441, 450, 568, 575, 578, 580, 592, 594, 616, 620, 622, 626, 628, 635, 741, 745, 752, 758, 759, 771, 930, 931, 933, 937, 939, 940, 1191, 1203, 1205, 1206, 1210, 1265, 1271, 1276, 1297, 1312, 1315, 1346], "q = (0, 0, 3/2) ≡ (0, 1, 1/2)": [80, 80, 95, 102, 108, 108, 108, 114, 114, 118, 118, 142, 147, 147, 153, 153, 161, 168, 174, 174, 178, 184, 184, 196, 208, 208, 209, 223, 228, 228, 230, 239, 239, 242, 242, 255, 259, 259, 272, 272, 282, 299, 299, 302, 302, 304, 308, 336, 336, 351, 359, 359, 374, 379, 395, 395, 403, 415, 415, 455, 572, 572, 579, 579, 592, 595, 618, 618, 620, 631, 631, 631, 744, 744, 748, 760, 764, 764, 930, 930, 930, 936, 940, 940, 1206, 1206, 1206, 1206, 1227, 1235, 1274, 1274, 1310, 1312, 1312, 1340]}, "dispersion_cm-1": {"(ζ, 0, 0)": {"ζ = 0": [0, 0, 0, 104, 110, 112, 112, 114, 118, 125, 138, 138, 139, 144, 152, 158, 167, 171, 173, 173, "…", 1279, 1279, 1293, 1297, 1312, 1333], "ζ = 3/4*": [72, 85, 98, 102, 104, 109, 113, 115, 116, 121, 122, 129, 138, 146, 149, "…", 1273, 1303, 1306, 1316, 1346], "ζ = 3/2": [79, 87, 89, 92, 106, 108, 112, 114, 116, 123, 130, 134, 141, 141, 150, "…", 1276, 1297, 1312, 1315, 1346]}, "(ζ, ζ, 0)": {"ζ = 0": [0, 0, 0, 104, 110, 112, 112, 114, 118, 125, 138, 138, 139, 144, 152, 158, 167, 171, 173, 173, "…", 1279, 1279, 1293, 1297, 1312, 1333], "ζ = 1/3*": [58, 63, 98, 99, 106, 109, 110, 114, 116, 123, 126, 131, 138, 144, 151, "…", 1277, 1297, 1306, 1319, 1341], "ζ = 1/2": [79, 87, 89, 92, 106, 108, 112, 114, 116, 123, 130, 134, 141, 141, 150, "…", 1276, 1297, 1312, 1315, 1346]}, "(0, 0, ζ)": {"ζ = 0": [0, 0, 0, 104, 112, 112, 114, 114, 114, 125, 138, 138, 139, 139, 158, 164, 171, 173, 173, 173, 173, 176, 197, 197, "…", 1279, 1279, 1283, 1297, 1312, 1329], "ζ = 3/4*": [89, 89, 96, 96, 96, 108, 112, 112, 114, 128, 128, 131, 147, 147, 148, 152, 152, 156, 170, 176, 176, 189, 189, "…", 1268, 1268, 1277, 1304, 1304, 1309, 1351], "ζ = 3/2": [80, 80, 95, 102, 108, 108, 108, 114, 114, 118, 118, 142, 147, 147, 153, 153, 161, 168, 174, 174, 178, 184, 184, "…", 1235, 1274, 1274, 1310, 1312, 1312, 1340]}}, "density_of_states": {"bin_width_cm-1": 100, "percent_of_modes": [4, 21, 21, 13, 4, 6, 6, 6, 0, 6, 0, 0, 9, 3]}, "mean_frequency_cm-1": 486, "mean_frequency_by_element_cm-1": {"Sr": 142, "Cr": 315, "B": 893, "O": 484}, "debye_temperature_of_the_mean_frequency_K": 932, "widest_gap_cm-1": 247, "branch_groups": [{"branches": 49, "range_cm-1": [0, 340], "kinetic_energy_percent": {"O": 52, "Sr": 36}}, {"branches": 11, "range_cm-1": [348, 455], "kinetic_energy_percent": {"O": 66, "Cr": 26}}, {"branches": 6, "range_cm-1": [568, 596], "kinetic_energy_percent": {"O": 90}}, {"branches": 6, "range_cm-1": [611, 637], "kinetic_energy_percent": {"O": 88}}, {"branches": 6, "range_cm-1": [741, 771], "kinetic_energy_percent": {"B": 74, "O": 26}}, {"branches": 6, "range_cm-1": [929, 942], "kinetic_energy_percent": {"O": 99}}, {"branches": 11, "range_cm-1": [1189, 1321], "kinetic_energy_percent": {"B": 73, "O": 26}}, {"branches": 1, "range_cm-1": [1329, 1351], "kinetic_energy_percent": {"B": 70, "O": 30}}], "zero_point_energy_meV_per_atom": 90.4, "vibrational_free_energy_meV_per_atom": {"50 K": 90, "100 K": 89, "200 K": 81, "298 K": 67, "600 K": -10, "1000 K": -162}, "vibrational_entropy_J_per_K_mol_atoms": {"50 K": 0.9, "100 K": 4.1, "200 K": 11.2, "298 K": 17.1, "600 K": 30.6, "1000 K": 42.2}, "isochoric_heat_capacity_J_per_K_mol_atoms": {"50 K": 2.4, "100 K": 7.2, "200 K": 13.2, "298 K": 16.6, "600 K": 21.5, "1000 K": 23.5}, "isochoric_specific_heat_at_298_K_J_per_g_K": 0.541, "mean_on_site_force_constant_N_per_m": {"Sr": 123, "Cr": 362, "B": 608, "O": 309}, "rms_displacement_along_one_axis_at_298_K_Å": {"Sr": 0.079, "Cr": 0.063, "B": 0.073, "O": 0.084}, "rms_displacement_along_one_axis_at_0_K_Å": {"Sr": 0.039, "Cr": 0.037, "B": 0.052, "O": 0.057}, "rms_displacement_by_axis_at_298_K_Å": {"Sr": {"c": 0.078, "perpendicular to c": 0.079}, "Cr": {"c": 0.059, "perpendicular to c": 0.064}, "B": {"c": 0.07, "perpendicular to c": 0.074}, "O": {"c": 0.079, "perpendicular to c": 0.086}}}, "structure": {"cell": {"a": 11.969, "c": 9.011}, "sites": [["Sr", "18f", 0.0391, 0.4722, 0.3049], ["Cr", "3a", 0, 0, 0], ["Cr", "3b", 0, 0, 0.5], ["B", "18f", 0.054, 0.1845, 0.232], ["O", "18f", 0.0101, 0.2639, 0.1842], ["O", "18f", 0.0257, 0.8801, 0.1374], ["O", "18f", 0.0482, 0.1578, 0.3824]], "relaxed_in": "r²SCAN+U (U = 1 eV on Cr)", "starting_structure": "a guess, made by putting other elements into another crystal's structure, and relaxing or resizing it with learned potentials"}, "ground_state": {"method": "r²SCAN+U", "program": "dft", "energy_above_hull_meV_per_atom": 0, "magnetic_order": "ferromagnetic", "kind_of_order_is_decided_in_this_method": false}, "notes_on_the_results": {"notes": ["The zone's boundary is listed only where a wave doubles the cell. The softest mode there has 69% of its kinetic energy on Sr and 20% on O.", "The forces are those of its calculated ferromagnetic order at 0 K.", "The remaining notes are on the crystal's structure and ground state.", "The magnetic order is undecided, since the lowest states are too close to rank with confidence."]}, "run_times": {"this_property": ["r²SCAN+U single point, 150 runs (spin-polarised): from 16 s (32 atoms, 4×4×4 k-mesh) to 3.3 min (64 atoms, 32 k-points) on 16 vCPUs, summing to 3.1 h.", "PBEsol+U single point (32 atoms, 3×3×3 k-mesh, spin-polarised): 27 s on 4 vCPUs (Intel Xeon).", "PBEsol+U single point (32 atoms, 5×5×5 k-mesh, spin-polarised): 21 s on 16 vCPUs (Intel Xeon).", "PBEsol+U relaxation (32 atoms, 3×3×3 k-mesh, spin-polarised, 7 steps): 8 s on 16 vCPUs (AMD EPYC).", "PBEsol+U single point with band energies, 2 runs (32 atoms, 5×5×5 k-mesh, spin-polarised): 22 s (bands at 42 k-points) and 30 s (bands at 34 k-points) on 16 vCPUs.", "PBEsol+U DFPT permittivity and Born charges with their ground state (32 atoms, 54 k-points, further k-points of its own for the field's response, spin-polarised): 42 s on 16 vCPUs (AMD EPYC).", "phonopy, phonon spectrum and thermal properties from given force constants (32 atoms): 9 s on 4 vCPUs (AMD EPYC).", "phonopy, phonon density of states from given force constants (32 atoms): 4 s on 4 vCPUs (AMD EPYC).", "phonopy, phonon dispersion from given force constants (32 atoms): 2 s on 4 vCPUs (AMD EPYC).", "Together these used 51 vCPU-hours."]}}